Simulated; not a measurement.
{"formula": "CsAgTiF6", "space_group": "P312", "property": "refractive index and optical absorption", "method": {"name": "r²SCAN by independent particles, moved to HSE06's gap, without excitons, local fields, phonons or spin–orbit coupling", "program": "dft", "known_error": "In our tests on 54 crystals with direct gaps over 1.2 eV, it missed the refractive index measured below the gap by 3% on average, while Abbe numbers were about a quarter too high, and absorption near the edge was often only half the measured."}, "notes": ["The onsets rest on HSE06's gap, which is too narrow in such halides, and leave out excitons, which lower a real edge and so take back part of that error. In our tests on five, that gap lay from 1.5 eV under the measured edge of absorption to 0.3 above it.", "The remaining notes are on the crystal's structure and ground state.", "r²SCAN puts Cu's and Ag's filled d levels too high, so such a compound's gap is typically 1 to 2 eV too narrow, and can close."], "caution": "Some of these results are doubtful; see the notes after them.", "structure": {"cell": {"a": 6.003, "c": 5.948}, "sites": [["Cs", "1a", 0, 0, 0], ["Ag", "1d", "1/3", "2/3", 0.5], ["Ti", "1f", "2/3", "1/3", 0.5], ["F", "6l", 0.4197, 0.0687, 0.681]], "relaxed_in": "r²SCAN", "starting_structure": "a calculated one from the Alexandria database"}, "values": {"refractive_index_at_long_wavelengths": 1.49, "electronic_permittivity": 2.21, "refractive_index_at_589_nm": 1.5, "refractive_index_at_589_nm_by_polarisation": {"across c": 1.51, "along c": 1.48}, "birefringence_at_long_wavelengths": 0.024, "birefringence_at_589_nm": 0.028, "abbe_number": 45, "onset_of_direct_absorption_at_1_per_μm_eV": 4.69, "onset_above_band_gap_eV": 0.0, "onset_of_direct_absorption_at_10_per_μm_eV": 4.78, "direct_absorption_at_589_nm_per_μm": 0, "efficiency_of_an_ideal_solar_cell_0.5_μm_thick_by_direct_absorption_percent": 0.0}, "ground_state": {"method": "r²SCAN", "program": "dft", "energy_above_hull_meV_per_atom": 30, "magnetic_order": "none"}, "notes_on_the_results": {"notes": ["Every transition is moved up by 1.67 eV, which makes the least direct gap 4.69 eV, as in HSE06. That is also its band gap.", "The transition across r²SCAN's least direct gap, at Γ, is weak: its Kane energy 2|p|²/m is 0.09 eV, as a mean over polarisations (0.13 across c and 0.00 along c). That is summed over the 2 transitions within about 0.03 eV of the lowest. No transition at that point up to 3.0 eV higher has a mean Kane energy of 1 eV. But absorption is strong just above that gap, so the transition across the least direct gap doesn't describe the edge.", "Some polarisation reaches 1 per μm at 4.69 eV, and at 4.83 eV all of them do, a spread of 0.14 eV. By axis, it is first reached at 4.69 eV across c and 4.83 eV along c.", "Up to 12 eV, the mean ε₂, smoothed by 0.1 eV, has 6 peaks, of which the lowest in energy and the most prominent are 0.82 at 4.8 eV, 4.1 at 8.0 eV, 2.9 at 10.5 eV and 2.8 at 11.4 eV.", "Spin–orbit coupling, which is left out, narrows the least direct gap by 0.12 eV, and may move the onsets by as much.", "The remaining notes are on the crystal's structure and ground state.", "The crystal's relaxation began in space group C2 with 9 atoms in the primitive cell, and ended within 0.03 Å of the higher symmetry of space group P312."]}, "run_times": {"this_property": ["HSE06 single point with band energies (9 atoms, 36 k-points, bands at 5 k-points): 22 s on 16 vCPUs (Intel Xeon Platinum 8375C).", "r²SCAN single point with independent-particle optics (9 atoms, 90 k-points, 82 bands, k·p interpolation between the k-points): 56 s on 4 vCPUs (Intel Xeon).", "r²SCAN single point with independent-particle optics (9 atoms, 90 k-points, 1 k-point for the optics, 23 empty bands): 32 s on 4 vCPUs (Intel Xeon).", "Together these used 12 vCPU-minutes."]}}